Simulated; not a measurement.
{"formula": "Ba2Ca2Sb2O", "space_group": "I4/mmm", "property": "spin–orbit splittings at the band edges", "method": {"name": "r²SCAN with spin–orbit coupling", "program": "dft", "known_error": "In our tests on 11 semiconductors with no atom heavier than tellurium, r²SCAN's split-off energies were typically 5% under the measured ones (in Carrier and Wei, arXiv:cond-mat/0403409), while its gaps are usually too narrow, and its spin splittings have had only one test against measurement (Sakano et al., arXiv:1205.3005)."}, "notes": ["The bands, and so the gap, were made self-consistent with spin–orbit coupling, with no atom moved.", "The crystal has an inversion, which with time reversal keeps every level twofold, so no band's spins are split.", "Coordinates of k are in the reciprocal axes of the conventional cell.", "The remaining notes are on the crystal's structure and ground state.", "Without spin–orbit coupling, a narrow gap in r²SCAN+rVV10 of a compound of Sb, Te, Hg or Tl can be too wide as well as too narrow.", "With spin–orbit coupling a gap in r²SCAN+rVV10 is usually too narrow, so it needn't be nearer the real one than the gap without."], "structure": {"cell": {"a": 4.881, "c": 17.634}, "sites": [["Ba", "4e", 0, 0, 0.1651], ["Ca", "4c", 0, 0.5, 0], ["Sb", "4e", 0, 0, 0.3732], ["O", "2a", 0, 0, 0]], "relaxed_in": "r²SCAN+rVV10", "starting_structure": "a calculated one, made by putting other elements into a structure from the Materials Project or the Crystallography Open Database and relaxing it with the learned potential PET-OMat"}, "values": {"r²SCAN_gap_without_the_coupling_eV": 0.72, "r²SCAN_gap_with_the_coupling_eV": 0.52, "valence_top_at": "zone-boundary point k = (0, 0, 1)", "conduction_bottom_at": "zone-boundary point k = (0, 0, 1)", "valence_spin_splitting_meV": 0, "valence_spin_splitting_coefficient_α_eV_Å": 0, "conduction_spin_splitting_meV": 0, "conduction_spin_splitting_coefficient_α_eV_Å": 0}, "ground_state": {"method": "r²SCAN+rVV10", "program": "dft", "energy_above_hull_meV_per_atom": 0, "magnetic_order": "none"}, "notes_on_the_results": {"notes": ["Without the coupling, neither edge is a threefold level that lies clear of the other bands, so no split-off energy is given."]}, "run_times": {"this_property": ["r²SCAN single point, 2 runs (7 atoms): 5 s (75 k-points) and 13 s (243 k-points) on 4 vCPUs (AMD EPYC).", "r²SCAN single point with band energies, 2 runs (7 atoms, 100 k-points): 7 s (bands at 3 k-points) and 12 s (bands at 61 k-points) on 4 vCPUs (AMD EPYC).", "r²SCAN+SOC single point with band energies (7 atoms, 64 k-points, with a search for the band edges over many further k-points): 14 s on 16 vCPUs (AMD EPYC).", "Together these used 6.2 vCPU-minutes."]}}